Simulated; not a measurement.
{"title": "HF adding across the Si–N back bond (to *NH) of (*N)₂(*NH)SiF, with NH₃ as the proton's relay, on amorphous Si₃N₄ with 4.3 F and 4.3 NH per nm², at site 2", "sort": "addition across a back bond", "process": "chemical etching, by neutral molecules or atoms in a vacuum, with no ions, light or solvent", "equation": "(*N)₂(*NH)SiF + HF(g) + NH₃(g) → (*N)₂SiF₂···*NH₂ + NH₃(g)", "notation": "A star marks an atom that is bound to the rest of the solid, a dot a dangling bond, and (g) one molecule or atom in the gas.", "surface": "amorphous Si₃N₄ with 4.3 F and 4.3 NH per nm². The values are those of this slab's site 2 alone, and a glass's other sites can differ widely, even with the same formula.", "molecules": ["HF, hydrogen fluoride", "NH₃, ammonia"], "series": [{"series": "A molecule breaks one of a surface atom's bonds (the etchant: HF; the surface: amorphous Si₃N₄ with 4.3 F and 4.3 NH per nm²; the site: 2; the bond: to *NH (a back bond); the atom's end groups: F; the atom's bonds to the solid: 3)", "what_changes": "the proton's relay", "here": "NH₃"}, {"series": "A molecule breaks one of a surface atom's bonds (the etchant: HF; the proton's relay: NH₃; the surface: amorphous Si₃N₄ with 4.3 F and 4.3 NH per nm²; the site: 2; the atom's end groups: F; the atom's bonds to the solid: 3; the kind of bond: one to the solid)", "what_changes": "the bond", "here": "to *NH (a back bond)"}, {"series": "A molecule breaks one of a surface atom's bonds (the etchant: HF; the proton's relay: NH₃; the atom's end groups: F; the atom's bonds to the solid: 3; the kind of bond: one to the solid)", "what_changes": "the surface and its site, and where an atom has unlike bonds the one that breaks", "here": "amorphous Si₃N₄ with 4.3 F and 4.3 NH per nm²; site 2; (*N)₂(*NH)SiF; bond to *NH (a back bond)"}, {"series": "A molecule breaks one of a surface atom's bonds (the etchant: HF; the proton's relay: NH₃; the surface: amorphous Si₃N₄ with 4.3 F and 4.3 NH per nm²; the site: 2; the atom's end groups at first: F; the kind of bond: one to the solid; the earlier steps' gas: HF)", "what_changes": "the number of earlier steps on that atom, and where an atom has unlike bonds the one that breaks", "here": "0, (*N)₂(*NH)SiF, bond to *NH (a back bond)"}], "method": {"slab": "The slab was cut from a glass that learned NEP potentials quenched from the melt, and that r²SCAN+rVV10 relaxed to zero stress. Its lower part is held, and the cut bonds there are capped with H. The learned PET-MAD-S 1.6 annealed both the glass and the slab's top, and r²SCAN+rVV10 then chose among several forms. For this record DFT relaxed all but the 39 held atoms of the slab's 95 (Si₃₁N₄₁H₁₈F₅), in a periodic cell of 10.73 by 10.87 Å at 87° (1.16 nm²) that is 25 Å high. The cell's sides and the held atoms' places were set beforehand, with our DFT code, another plane-wave PAW code.", "dft": "Plane-wave PAW DFT in VASP 6.6.1, with a cutoff of 500 eV, the Γ point alone, Gaussian smearing of 0.01 eV and a dipole correction. Each gas is one molecule in a box, at the same cutoff. The PAW datasets are VASP's F_GW_new, H_GW, N_GW_new and Si, whose projectors are applied in real space on slabs. Structures were converged on r²SCAN+rVV10's own forces, to 0.03 eV/Å unless a doubt says otherwise, by our optimiser, in which a learned potential only chooses the next point. Each energy is then a single point from a fresh start, with its total moment held at a whole number. Where a closed shell on a slab had orbitals that polarise easily, or a narrow gap, a start with opposed moments was tried too, and a triplet if that won, if the gap was narrow or, in r²SCAN+rVV10, if one atom had filled and empty levels close together. A molecule with a small gap was tried at other total moments. Other methods began from r²SCAN+rVV10's moments, and on a slab kept an open shell's total. The lowest state is given, and that search can miss a lower one. The values in HSE06-D3(BJ), rev-vdW-DF2 and RPBE are such single points on r²SCAN+rVV10's structures, and not those methods' own minima or saddles. RPBE has no dispersion term, so can put a state that dispersion binds, as it does a large adsorbed molecule, far too high. Short launches in RPBE start each run, seed its spins, and print the charges of r²SCAN+rVV10's orbitals, which they then hold still. Their energies and forces, of which VASP can warn, aren't used. HSE06's exact exchange is on VASP's coarser grid (PRECFOCK = Fast), which by an estimate puts about 1% of such cases off by 0.02 to 0.05 eV, or over 10% of a small value.", "search": "Paths were searched with the potential PET-MAD (PET-MAD-S 1.6, learned from r²SCAN without spin), with D3(BJ) added. From 1 choice of reacting atoms it relaxed 151 poses with the bonds half made, tried to climb from 2 of them to saddles, and drove the bonds from 42 other starts, and found 1 path. One of the lowest paths was then tried in DFT. Each saddle has a negative curvature in DFT, and was followed down on both sides. A lower path, or another reaction altogether, may exist. Any barrier between the gas and the path's start wasn't searched for in DFT. Beside those counts, a second search from 21 new starts, with another learned potential, offered DFT no further path. The lowest product was also sought by a second search, from new starts. Adsorbed forms were then sought again, by 234 relaxations on PET-MAD, this time also keeping those in which a proton passes to a base. DFT relaxed none of the new forms.", "zero_point_terms": "They are harmonic, from the vibrations of 13 atoms at and around the reacting bonds, with all the others held. DFT's are from central differences of 0.03 Å, which soften the turning of an X–H, so that a free H₂'s or HF's reads up to about 200i cm⁻¹. "}, "known_errors": ["Where 17 saddles from the same search were set against experiments, mostly for small molecules on silicon and metals, r²SCAN+rVV10's energy from the gas was off by 0.38 eV on average (70% of their mean size), and too low in 16. Against seven measured activation energies of eliminations from silanes, halodisilanes and germanes in the gas, r²SCAN+rVV10 with zero-point terms was off by 0.18 eV on average (8%), and missed our mark on the changes between like reactions (0.28 eV off, or about 100% of their mean size). On those molecules ωB97M-V (7%) and CCSD(T) (5%) met our marks. The highest step of one atom's removal didn't predict the measured activation energies of eight whole etches of Si and SiO₂, and missed our mark. Three of those, all by halogens or their atoms, had a stage for which no path to a stable product was found, and the other five were off by 0.8 eV on average (about 80%). These checks, and any counts of repeated searches, are from calculations in our DFT code, another code. The quickest 26 of 28 steps that were searched afresh in both codes had the same sort of outcome, though in one a search found only a part of the path. Their r²SCAN+rVV10 barriers and other energies differed by a mean 0.018 eV (under 2%), and by at most 0.05 eV but for two reaction energies (0.13 and 0.28 eV), whose searches probably found different products. The other 2 weren't compared.", "In a random 44 steps with a whole barrier, a harder search from another seed moved that by a mean 0.04 eV (3%), and lowered no highest saddle by over 0.05 eV, but in two it found only a barrier 0.3 or 0.5 eV (5 or 48%) higher. Of eight with a partial or stray path, it lowered one by 1.05 eV (75% of those barriers' mean). Of 11 with no barrier, it gave a saddle in one. ", "Energies are electronic ones, extrapolated to no smearing, with no zero-point, thermal or entropy terms and no spin–orbit coupling. They hold for this slab and coverage, and the slab's size wasn't varied for this case.", "A lower adsorbed form may still lie nearby. "], "doubts": ["This is one patch of 1.2 nm² of one glass, whose sites differ from each other and from other patches'. Its top has tetrahedra that share an edge, which may be unusually reactive.", "Some of these results are doubtful; see the notes after them."], "reacting_bonds": {"mechanism_searched": "The reacting Si atom gains F, and its N gains H. The proton goes by way of NH₃, which takes it and gives up one of its own. The learned potential found no product in which those two stay apart, so they may keep a dative bond (···).", "site_and_mechanism": "by a relay", "bonds_to_form": ["Si62–F96", "N98–H97", "N68–H99"], "bonds_to_break": ["F96–H97", "N98–H99"], "bonds_free_to_break_or_stay": ["Si62–N68"]}, "outcome": "Two saddles were found on the path. The step's largest rise is from the path's end to the products apart.", "values": [{"quantity": "barrier", "definition": "The energy of saddle 1 less that of the path's start. It's the path's largest rise from a minimum to a later saddle.", "eV": {"r²SCAN+rVV10": 0.5, "HSE06-D3(BJ)": 0.61, "rev-vdW-DF2": 0.51, "RPBE": 0.64}, "agreement": "The slab's 3 methods with dispersion span 0.11 eV, or 22% of r²SCAN+rVV10's value.", "zero_point_term_to_add_eV": {"r²SCAN+rVV10": 0.01}}, {"quantity": "saddle's energy from the gas", "definition": "The energy of saddle 1 less that of the reactants apart. It's negative where the saddle lies below the gas's level.", "eV": {"r²SCAN+rVV10": -0.97, "HSE06-D3(BJ)": -0.77, "rev-vdW-DF2": -0.88, "RPBE": -0.13}, "agreement": "The slab's 3 methods with dispersion agree on the sign, and span 0.20 eV, or 21% of r²SCAN+rVV10's value. RPBE, without dispersion, has the same sign as r²SCAN+rVV10.", "zero_point_term_to_add_eV": {"r²SCAN+rVV10": 0.18}}, {"quantity": "reverse barrier, with further reactions", "definition": "The energy of saddle 1 less that of the path's end. It's the largest such rise on the way back from the path's end. It isn't that of the equation as written, since other bonds have changed too (in the path's end, Si46–N55 and N48–Si62 parted).", "eV": {"r²SCAN+rVV10": 2.67, "HSE06-D3(BJ)": 2.63, "rev-vdW-DF2": 2.47, "RPBE": 2.74}, "agreement": "The slab's 3 methods with dispersion span 0.20 eV, or 7% of r²SCAN+rVV10's value.", "zero_point_term_to_add_eV": {"r²SCAN+rVV10": -0.05}}, {"quantity": "largest rise, with further reactions", "definition": "Each method's own largest rise from one state to a later one, between the reactants and the products, among the states that it calculated. In r²SCAN+rVV10 it's from the path's end to the products apart. It isn't that of the equation as written, since other bonds have changed too (in the surface after the step, Si46–N55 and N48–Si62 parted; in the path's end, Si46–N55 and N48–Si62 parted).", "eV": {"r²SCAN+rVV10": 0.72, "HSE06-D3(BJ)": 0.71, "rev-vdW-DF2": 0.68, "RPBE": 0.64}, "agreement": "The slab's 3 methods with dispersion span 0.04 eV, or 6% of r²SCAN+rVV10's value.", "zero_point_term_to_add_eV": {"r²SCAN+rVV10": -0.08}}, {"quantity": "adsorption energy", "definition": "The energy of the path's start less that of the reactants apart. It's negative where the gas binds, before it reacts. Only places near the reacting sites were searched.", "eV": {"r²SCAN+rVV10": -1.46, "HSE06-D3(BJ)": -1.38, "rev-vdW-DF2": -1.39, "RPBE": -0.76}, "agreement": "The slab's 3 methods with dispersion agree on the sign, and span 0.08 eV, or 5% of r²SCAN+rVV10's value. RPBE, without dispersion, has the same sign as r²SCAN+rVV10.", "zero_point_term_to_add_eV": {"r²SCAN+rVV10": 0.17}}, {"quantity": "reaction energy, with further reactions", "definition": "The energy of the products apart less that of the reactants apart. It's negative where the step releases energy. The surface after was relaxed from this path's end, and may not be in its lowest form. It isn't that of the equation as written, since other bonds have changed too (in the surface after the step, Si46–N55 and N48–Si62 parted).", "eV": {"r²SCAN+rVV10": -2.92, "HSE06-D3(BJ)": -2.69, "rev-vdW-DF2": -2.67, "RPBE": -2.61}, "agreement": "The slab's 3 methods with dispersion agree on the sign, and span 0.25 eV, or 9% of r²SCAN+rVV10's value. RPBE, without dispersion, has the same sign as r²SCAN+rVV10.", "zero_point_term_to_add_eV": {"r²SCAN+rVV10": 0.15}}, {"quantity": "reaction energy before anything leaves, with further reactions", "definition": "The energy of the path's end less that of the reactants apart. It isn't that of the equation as written, since other bonds have changed too (in the path's end, Si46–N55 and N48–Si62 parted).", "eV": {"r²SCAN+rVV10": -3.64, "HSE06-D3(BJ)": -3.4, "rev-vdW-DF2": -3.36, "RPBE": -2.87}, "agreement": "The slab's 3 methods with dispersion agree on the sign, and span 0.28 eV, or 8% of r²SCAN+rVV10's value. RPBE, without dispersion, has the same sign as r²SCAN+rVV10.", "zero_point_term_to_add_eV": {"r²SCAN+rVV10": 0.23}}, {"quantity": "desorption energy of what leaves, with further reactions", "definition": "The energy of the products apart less that of the path's end. It includes the surface's relaxation afterwards, and no barrier to it was searched for. It isn't that of the equation as written, since other bonds have changed too (in the surface after the step, Si46–N55 and N48–Si62 parted; in the path's end, Si46–N55 and N48–Si62 parted).", "eV": {"r²SCAN+rVV10": 0.72, "HSE06-D3(BJ)": 0.71, "rev-vdW-DF2": 0.68, "RPBE": 0.25}, "agreement": "The slab's 3 methods with dispersion agree on the sign, and span 0.04 eV, or 6% of r²SCAN+rVV10's value. RPBE, without dispersion, has the same sign as r²SCAN+rVV10.", "zero_point_term_to_add_eV": {"r²SCAN+rVV10": -0.08}}], "rate_constants": {"about": "log₁₀ of rates in s⁻¹ over one saddle at one site, by harmonic transition-state theory. Each takes its method's energies, and r²SCAN+rVV10's quantum vibrations of the atoms that the zero-point terms cover, with those under 50 cm⁻¹ raised to that. The spread is that of the methods with dispersion. It isn't the whole error, since tunnelling, other paths, anharmonic motion and the other atoms' entropy are left out. None is given where a barrier is too low for the theory, or from a molecule that the method binds by under 3kT. They haven't been checked against measurements, and aren't rates of growth or etching.", "tables": [{"of": "From the path's start over saddle 1. The molecule can desorb instead, so this doesn't rank gases by how readily they react. Another stretch of the step rises by more than this barrier, so the whole step can be slower.", "rates": [{"celsius": 25, "log10_per_second": {"r²SCAN+rVV10": 3.8, "HSE06-D3(BJ)": 1.9, "rev-vdW-DF2": 3.6, "RPBE": 1.4}, "spread_in_decades": 1.9}, {"celsius": 250, "log10_per_second": {"r²SCAN+rVV10": 7.5, "HSE06-D3(BJ)": 6.5, "rev-vdW-DF2": 7.4, "RPBE": 6.2}, "spread_in_decades": 1.0}, {"celsius": 600, "log10_per_second": {"r²SCAN+rVV10": 9.5, "HSE06-D3(BJ)": 8.9, "rev-vdW-DF2": 9.4, "RPBE": 8.7}, "spread_in_decades": 0.6}]}]}, "notes": ["Where two minima follow each other on the path, the saddle between them wasn't located. They can differ in conformation or in bonding.", "N98–H99 parted between intermediate 3 and the path's end, along a rough scan that rose by 0.01 eV at most and stayed below the highest saddle."], "states": {"about": "All of these are r²SCAN+rVV10's, unless a key names another method. An atom's number is its place in the cell, and a bonded neighbour is any atom within about 1.3 times the sum of the covalent radii, which at a saddle can be a mere contact. Energies count from the surface before the step, with any arriving gas far away. An imaginary wavenumber is from DFT's curvature along a direction that the optimiser's model gave, so its size is roughly a lower limit. Stiff vibrations are the harmonic ones above 1300 cm⁻¹, of the atoms around the reacting bonds alone. A slab's gap and edges are those of the whole thin slab at its k-points, surface states and underside included, so they aren't the material's own. Where a molecule has no bound empty level, its LUMO is a state of its box. The dipole is the whole cell's, and is positive where its positive end is on top. Bader's charges are from VASP's smooth valence density, in basins that critic2 found, and in tests lay up to 0.23 e from those of our DFT code (about 6% of Si's, and 10% of H's). ", "in_order": [{"state": "the surface before the step", "is": "a minimum", "lengths_Å": {"Si62–N68": 1.69}, "stiff_vibrations_per_cm": [3591], "bonded_neighbours_Å": {"Si62": "F92 1.59, N68 1.69, N56 1.80, N48 1.84", "N68": "H87 1.01, Si62 1.69, Si46 1.71"}, "bader_charges_e": {"Si62": 3.11, "N68": -2.0}, "gap_eV": {"r²SCAN+rVV10": 4.04, "HSE06-D3(BJ)": 4.97}, "band_edges_from_the_vacuum_eV": {"r²SCAN+rVV10": {"highest_filled": -6.24, "lowest_empty": -2.2}, "HSE06-D3(BJ)": {"highest_filled": -6.93, "lowest_empty": -1.96}}, "dipole_e_Å": -0.63, "angles_deg": {"Si62–N68–Si46": 113}}, {"state": "the first arriving gas", "is": "a molecule of HF", "lengths_Å": {"F96–H97": 0.92}, "stiff_vibrations_per_cm": [4055], "bonded_neighbours_Å": {"F96": "H97 0.92", "H97": "F96 0.92"}, "bader_charges_e": {"F96": -0.77, "H97": 0.77}, "homo_lumo_gap_eV": {"r²SCAN+rVV10": 9.72, "HSE06-D3(BJ)": 10.73}}, {"state": "the second arriving gas", "is": "a molecule of NH₃", "lengths_Å": {"N98–H99": 1.01}, "stiff_vibrations_per_cm": [1663, 1665, 3449, 3570, 3574], "bonded_neighbours_Å": {"N98": "H100 1.01, H99 1.01, H101 1.01", "H99": "N98 1.01"}, "bader_charges_e": {"N98": -1.23, "H99": 0.41}, "homo_lumo_gap_eV": {"r²SCAN+rVV10": 6.21, "HSE06-D3(BJ)": 6.75}}, {"state": "the path's start", "is": "a minimum", "energy_eV": -1.46, "lengths_Å": {"Si62–F96": 3.83, "N98–H97": 1.38, "N68–H99": 3.47, "F96–H97": 1.07, "N98–H99": 1.02, "Si62–N68": 1.68}, "bonded_neighbours_Å": {"Si62": "F92 1.59, N68 1.68, N56 1.81, N48 1.85", "N68": "H87 1.03, Si62 1.68, Si46 1.70", "F96": "H97 1.07", "H97": "F96 1.07", "N98": "H101 1.01, H100 1.02, H99 1.02", "H99": "N98 1.02"}, "bader_charges_e": {"Si62": 3.11, "N68": -2.05, "F96": -0.8, "H97": 0.68, "N98": -1.3, "H99": 0.49, "sum over the atoms from the gas": 0.0}, "gap_eV": {"r²SCAN+rVV10": 4.03, "HSE06-D3(BJ)": 4.96}, "dipole_e_Å": -0.53}, {"state": "saddle 1", "is": "a saddle", "energy_eV": -0.97, "lengths_Å": {"Si62–F96": 2.15, "N98–H97": 1.2, "N68–H99": 3.04, "F96–H97": 1.24, "N98–H99": 1.02, "Si62–N68": 1.7}, "angles_deg": {"H97–F96–Si62": 102, "N68–Si62–F96": 78, "F96–H97–N98": 173, "H99–N98–H97": 111, "N98–H99–N68": 81, "Si62–N68–H99": 108}, "imaginary_wavenumber_per_cm": 239, "bonded_neighbours_Å": {"Si62": "F92 1.60, F96 2.15, N68 1.70, N56 1.78, N48 2.03", "N68": "H87 1.01, Si62 1.70, Si46 1.71", "F96": "H97 1.24, Si62 2.15", "H97": "N98 1.20, F96 1.24", "N98": "H101 1.01, H99 1.02, H100 1.02, H97 1.20", "H99": "N98 1.02"}, "bader_charges_e": {"Si62": 3.11, "N68": -1.95, "F96": -0.8, "H97": 0.63, "N98": -1.29, "H99": 0.49}, "gap_eV": {"r²SCAN+rVV10": 4.13, "HSE06-D3(BJ)": 4.87}, "dipole_e_Å": 0.16}, {"state": "intermediate 1", "is": "a minimum", "energy_eV": -3.25, "lengths_Å": {"Si62–F96": 1.6, "N98–H97": 1.02, "N68–H99": 3.47, "F96–H97": 3.55, "N98–H99": 1.07, "Si62–N68": 1.71}, "other_bonds_since_the_reactants": "Si46–N48 formed, and Si46–N55 and N48–Si62 parted"}, {"state": "intermediate 2", "is": "a minimum", "energy_eV": -3.25, "lengths_Å": {"Si62–F96": 1.6, "N98–H97": 1.02, "N68–H99": 1.95, "F96–H97": 3.55, "N98–H99": 1.04, "Si62–N68": 1.71}, "bonded_neighbours_Å": {"Si62": "F92 1.59, F96 1.60, N68 1.71, N56 1.71", "N68": "H87 1.05, Si62 1.71, Si46 1.73", "F96": "Si62 1.60", "H97": "N98 1.02", "N98": "H97 1.02, H100 1.02, H99 1.04, H101 1.07", "H99": "N98 1.04"}, "bader_charges_e": {"Si62": 3.19, "N68": -2.07, "F96": -0.85, "H97": 0.48, "N98": -1.29, "H99": 0.55}, "gap_eV": {"r²SCAN+rVV10": 4.35, "HSE06-D3(BJ)": 5.12}, "dipole_e_Å": -0.01, "other_bonds_since_the_reactants": "Si46–N48 formed, and Si46–N55 and N48–Si62 parted"}, {"state": "saddle 2", "is": "a saddle", "energy_eV": -3.15, "lengths_Å": {"Si62–F96": 1.6, "N98–H97": 1.02, "N68–H99": 1.81, "F96–H97": 3.46, "N98–H99": 1.06, "Si62–N68": 1.7}, "angles_deg": {"H97–F96–Si62": 93, "N68–Si62–F96": 106, "F96–H97–N98": 102, "H99–N98–H97": 109, "N98–H99–N68": 168, "Si62–N68–H99": 110}, "imaginary_wavenumber_per_cm": 1004, "bonded_neighbours_Å": {"Si62": "F92 1.59, F96 1.60, N68 1.70, N56 1.73", "N68": "H87 1.24, Si62 1.70, Si46 1.70", "F96": "Si62 1.60", "H97": "N98 1.02", "N98": "H97 1.02, H100 1.02, H101 1.06, H99 1.06", "H99": "N98 1.06"}, "bader_charges_e": {"Si62": 3.18, "N68": -2.12, "F96": -0.86, "H97": 0.49, "N98": -1.33, "H99": 0.56}, "gap_eV": {"r²SCAN+rVV10": 4.38, "HSE06-D3(BJ)": 5.16}, "dipole_e_Å": -0.04, "other_bonds_since_the_reactants": "Si46–N48 formed, and Si46–N55, N48–Si62 and N68–H87 parted"}, {"state": "intermediate 3", "is": "a minimum", "energy_eV": -3.43, "lengths_Å": {"Si62–F96": 1.6, "N98–H97": 1.02, "N68–H99": 1.55, "F96–H97": 3.3, "N98–H99": 1.13, "Si62–N68": 1.67}, "bonded_neighbours_Å": {"Si62": "F92 1.60, F96 1.60, N68 1.67, N56 1.73", "N68": "Si62 1.67, Si46 1.68", "F96": "Si62 1.60", "H97": "N98 1.02", "N98": "H97 1.02, H100 1.02, H101 1.04, H99 1.13", "H99": "N98 1.13"}, "bader_charges_e": {"Si62": 3.18, "N68": -2.17, "F96": -0.86, "H97": 0.48, "N98": -1.3, "H99": 0.55}, "gap_eV": {"r²SCAN+rVV10": 4.38, "HSE06-D3(BJ)": 5.16}, "dipole_e_Å": -0.12, "other_bonds_since_the_reactants": "Si46–N48 and N55–H87 formed, and Si46–N55, N48–Si62 and N68–H87 parted"}, {"state": "the path's end", "is": "a minimum", "energy_eV": -3.64, "lengths_Å": {"Si62–F96": 1.59, "N98–H97": 1.02, "N68–H99": 1.05, "F96–H97": 3.39, "N98–H99": 1.86, "Si62–N68": 1.7}, "stiff_vibrations_per_cm": [1315, 1652, 1669, 2902, 3384, 3406, 3509, 3556], "bonded_neighbours_Å": {"Si62": "F92 1.59, F96 1.59, N68 1.70, N56 1.71", "N68": "H99 1.05, Si62 1.70, Si46 1.71", "F96": "Si62 1.59", "H97": "N98 1.02", "N98": "H97 1.02, H100 1.02, H101 1.02", "H99": "N68 1.05"}, "bader_charges_e": {"Si62": 3.19, "N68": -2.06, "F96": -0.85, "H97": 0.42, "N98": -1.3, "H99": 0.52}, "gap_eV": {"r²SCAN+rVV10": 4.44, "HSE06-D3(BJ)": 5.18}, "dipole_e_Å": -0.4, "other_bonds_since_the_reactants": "Si46–N48 and N55–H87 formed, and Si46–N55, N48–Si62 and N68–H87 parted"}, {"state": "the surface after the step", "is": "a minimum", "lengths_Å": {"Si62–F96": 1.59, "N68–H99": 1.02, "Si62–N68": 1.72}, "stiff_vibrations_per_cm": [3306, 3414], "bonded_neighbours_Å": {"Si62": "F92 1.59, F96 1.59, N56 1.70, N68 1.72", "N68": "H99 1.02, Si62 1.72, Si46 1.74", "F96": "Si62 1.59", "H99": "N68 1.02"}, "bader_charges_e": {"Si62": 3.2, "N68": -1.97, "F96": -0.85, "H99": 0.46}, "gap_eV": {"r²SCAN+rVV10": 4.45, "HSE06-D3(BJ)": 5.18}, "band_edges_from_the_vacuum_eV": {"r²SCAN+rVV10": {"highest_filled": -6.5, "lowest_empty": -2.06}, "HSE06-D3(BJ)": {"highest_filled": -7.19, "lowest_empty": -2.02}}, "dipole_e_Å": -0.72, "other_bonds_since_the_reactants": "Si46–N48 and N55–H87 formed, and Si46–N55, N48–Si62 and N68–H87 parted"}, {"state": "the leaving gas", "is": "a molecule of NH₃", "lengths_Å": {"N98–H97": 1.01}, "stiff_vibrations_per_cm": [1661, 1662, 3443, 3564, 3565], "bonded_neighbours_Å": {"H97": "N98 1.01", "N98": "H101 1.01, H100 1.01, H97 1.01"}, "bader_charges_e": {"H97": 0.39, "N98": -1.2}, "homo_lumo_gap_eV": {"r²SCAN+rVV10": 6.21, "HSE06-D3(BJ)": 6.76}}]}, "structures": {"about": "Positions in Å of the reacting groups and the atoms that hold them, with the vacuum along +z. The minima and saddles are r²SCAN+rVV10's. The slab is periodic in its plane, so two bonded atoms may be printed a cell apart.", "the path's start": "Si46 7.82 -0.52 11.52; N48 7.80 2.45 11.42; N56 4.74 1.27 12.22; Si62 6.47 1.75 12.49; N68 7.37 0.38 12.89; H87 7.17 -0.17 13.73; F92 6.31 2.80 13.67; F96 6.89 -0.85 15.27; H97 7.88 -0.51 15.48; N98 9.17 -0.03 15.59; H99 9.83 -0.64 15.11; H100 9.23 0.88 15.13; H101 9.49 0.10 16.54", "saddle 1": "Si46 7.85 -0.48 11.47; N48 7.82 2.42 11.44; N56 4.74 1.28 12.25; Si62 6.41 1.70 12.71; N68 7.48 0.39 12.90; H87 7.25 -0.27 13.63; F92 6.39 3.06 13.55; F96 5.88 0.99 14.67; H97 6.93 1.14 15.29; N98 8.03 1.31 15.76; H99 8.57 0.45 15.74; H100 8.52 1.99 15.17; H101 7.99 1.65 16.71", "saddle 2": "Si46 7.74 0.40 11.25; N48 8.10 2.14 11.18; N56 4.58 1.10 12.39; Si62 5.98 0.96 13.41; N68 7.37 0.13 12.89; H87 7.71 -1.05 13.04; F92 6.30 2.46 13.85; F96 5.51 0.25 14.76; H97 8.77 -0.27 15.81; N98 9.31 -0.04 14.98; H99 8.63 0.15 14.19; H100 9.88 0.80 15.14; H101 9.94 -0.85 14.73", "the path's end": "Si46 7.73 0.40 11.27; N48 8.13 2.13 11.15; N56 4.56 1.12 12.36; Si62 5.88 1.10 13.44; N68 7.26 0.25 12.91; H87 8.13 -1.64 13.65; F92 6.18 2.60 13.86; F96 5.43 0.40 14.80; H97 8.53 -0.22 16.02; N98 9.05 -0.02 15.17; H99 7.98 0.22 13.66; H100 9.47 0.90 15.29; H101 9.82 -0.68 15.12"}, "notes_on_the_results": {"doubts": ["By intermediate 1, Si46–N55 and N48–Si62 parted too. The equation doesn't show that, and the energies include it.", "By intermediate 3, N68–H87 parted too. The equation doesn't show that, and the energies include it."]}, "run_times": ["search for the lowest product with the learned potential PET-MAD and D3(BJ), 3 runs (97 to 101 atoms): 354 to 442 s each on 16 vCPUs (AMD EPYC, Intel Xeon).", "search for the step's paths with the learned potential PET-MAD and D3(BJ) (101 atoms): 9,319 s on 16 vCPUs (AMD EPYC).", "starts for a second search with the learned potential PET-MAD and D3(BJ) (101 atoms): 227 s on 8 vCPUs (Intel Xeon).", "searches for saddles and their ends with a learned potential, and not DFT (101 atoms): 122 s on one shared H100.", "r²SCAN+rVV10 relaxation in VASP, with the learned potential PET-MAD choosing the steps, 6 runs (95 to 101 atoms): 179 to 392 s each on 32 vCPUs (AMD EPYC, Intel Xeon).", "r²SCAN+rVV10 single point in VASP, after a rough start in RPBE, 13 runs (95 to 101 atoms): 139 to 232 s each on 32 vCPUs (AMD EPYC, Intel Xeon).", "r²SCAN+rVV10 relaxation of a molecule in VASP, with the learned potential PET-MAD choosing the steps, 4 runs (2 to 4 atoms): 81 to 112 s each on 8 vCPUs (AMD EPYC, Intel Xeon).", "r²SCAN+rVV10 single point of a molecule in VASP, after a rough start in RPBE, 4 runs (2 to 4 atoms): 84 to 102 s each on 8 vCPUs (AMD EPYC).", "r²SCAN+rVV10 search for saddles and their ends in VASP, with the learned potential PET-MAD choosing the steps (101 atoms): 2,947 s on 32 vCPUs (AMD EPYC).", "first guesses at the step's saddles with the learned potential PET-MAD and D3(BJ) (97 atoms): 352 s on 16 vCPUs (AMD EPYC).", "relaxations with a learned potential, and not DFT (97 atoms): 66 s on one shared H100.", "rev-vdW-DF2 single point of a molecule in VASP, after a rough start in RPBE, 3 runs (2 to 4 atoms): 27 to 34 s each on 8 vCPUs (AMD EPYC).", "RPBE single point of a molecule in VASP, after a rough start in RPBE, 3 runs (2 to 4 atoms): 16 to 21 s each on 8 vCPUs (AMD EPYC).", "HSE06-D3(BJ) single point of a molecule in VASP, after a rough start in RPBE, 3 runs (2 to 4 atoms): 26 to 30 s each on 8 vCPUs (AMD EPYC).", "rev-vdW-DF2 single point in VASP, after a rough start in RPBE, 8 runs (95 to 101 atoms): 110 to 275 s each on 16 vCPUs (AMD EPYC, Intel Xeon).", "RPBE single point in VASP, after a rough start in RPBE, 8 runs (95 to 101 atoms): 99 to 268 s each on 16 vCPUs (AMD EPYC, Intel Xeon).", "HSE06-D3(BJ) single point in VASP, after a rough start in RPBE, 8 runs (95 to 101 atoms): 155 to 245 s each on 32 vCPUs (AMD EPYC, Intel Xeon).", "r²SCAN+rVV10 force constants by finite differences in VASP, 8 runs (95 to 101 atoms): 1,469 to 4,941 s each on 32 vCPUs (AMD EPYC, Intel Xeon).", "r²SCAN+rVV10 force constants by finite differences in VASP, 3 runs (2 to 4 atoms): 263 to 481 s each on 8 vCPUs (AMD EPYC).", "search for adsorbed complexes with the learned potential PET-MAD and D3(BJ), 2 runs (101 atoms): 623 to 658 s each on 16 vCPUs (AMD EPYC)."]}